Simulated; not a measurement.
{"formula": "BaGa2O4", "space_group": "P6_322", "property": "surface energy and band edges", "of": {"face": "(1 0 -1 2)", "termination": "half a plane of O, with O at 0.54 Å beneath it as cut"}, "method": {"name": "r²SCAN on a slab", "program": "dft"}, "notes": ["The cut leaves half of one plane on each side, and a face that ends in a whole plane can have very different values.", "The cut breaks 11.6 Ba–O (2.88 to 3.07 Å) and 5.8 Ga–O (1.82 to 1.83 Å) bonds per nm², for the two new faces together.", "The slab is bare and stoichiometric. A learned potential (PET-OMat) chose its cut and starting positions, from which r²SCAN relaxed it, with its middle held.", "The remaining notes are on the crystal's structure and ground state.", "The gap in r²SCAN is typically 20 to 30% too narrow, by our tests."], "caution": "Some of these results are doubtful; see the notes after them.", "values": {"surface_energy_J_per_m2": null, "ionisation_energy_eV": null, "electron_affinity_eV": null}, "structure": {"cell": {"a": 5.311, "c": 9.127}, "sites": [["Ba", "2b", 0, 0, 0.25], ["Ga", "4f", "1/3", "2/3", 0.0502], ["O", "2c", "1/3", "2/3", 0.25], ["O", "6g", 0.3314, 0, 0]], "relaxed_in": "r²SCAN", "starting_structure": "a calculated one from the Open Quantum Materials Database", "slab": {"atoms": 168, "thickness_A": 19.4, "surface_cell": {"a": 10.62, "b": 12.96, "gamma": 90.0}}}, "ground_state": {"method": "r²SCAN", "program": "dft", "energy_above_hull_meV_per_atom": 29, "magnetic_order": "none"}, "notes_on_the_results": {"notes": ["More than 3.5 Å below the face, neighbouring atoms move 0.7 Å against each other as the slab relaxes, so it may no longer be a piece of this crystal. So its figures are unreliable, and none is given as a value.", "The remaining notes are on the crystal's structure and ground state.", "The crystal lies 29 meV per atom above another structure of this formula, one built by analogy with a form of BaFe₂O₄, in space group Cmc2_1."], "on_the_method": {"known_error": "None applies, since it gives no value."}}, "run_times": {"this_property": ["The learned potential PET-OMat, first guess at the structure, which DFT may not use (14 atoms): 8 s on 4 vCPUs (Intel Xeon).", "The learned potential PET-OMat, screening and relaxations of candidate slabs, 3 runs (at most 128 atoms): from 3.3 min (1 face) to 19 min (14 faces) on 16 vCPUs, summing to 28 min.", "r²SCAN single point, 9 runs (cell with vacuum): from 11 s (42 atoms, 16 k-points) to 2.0 min (168 atoms, 4 k-points) on 16 vCPUs, summing to 5.3 min.", "r²SCAN single point, 6 runs: from 9 s (14 atoms, 48 k-points) to 42 s (42 atoms, 6 k-points, cell with vacuum) on 4 vCPUs (Intel Xeon), summing to 2.8 min.", "r²SCAN relaxation in a fixed cell, 8 runs (cell with vacuum): from 14 s (28 atoms, 16 k-points, 4 steps) to 4.5 min (168 atoms, 4 k-points, 8 steps) on 16 vCPUs, summing to 11 min.", "r²SCAN single point with band energies, 4 runs (cell with vacuum): from 18 s (42 atoms, 16 k-points, bands at 14 k-points) to 5.4 min (168 atoms, 4 k-points, bands at 12 k-points) on 16 vCPUs, summing to 8.4 min.", "r²SCAN single point with band energies, 2 runs (14 atoms, bands at 1 k-point): 9 s (32 k-points) and 9 s (48 k-points) on 4 vCPUs (Intel Xeon).", "HSE06 single point with band energies (14 atoms, 32 k-points, bands at 1 k-point): 10 s on 16 vCPUs (AMD EPYC).", "HSE06 single point, 2 runs (cell with vacuum): 31 s (28 atoms, 9 k-points) and 96 s (42 atoms, 6 k-points) on 16 vCPUs (Intel Xeon).", "Together these used 15 vCPU-hours.", "These runs were for 4 cuts of its faces together."]}}